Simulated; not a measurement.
{"formula": "SrZnAs2", "space_group": "Pnma", "property": "orbital make-up of the electronic states", "method": {"name": "r²SCAN, with Löwdin's projections of the states", "program": "our DFT code", "known_error": "In our tests on 61 crystals, our DFT code and VASP agreed within 0.05 eV on a centre and 1 point on a share nine times in ten, but another choice of orbitals often changes a share by 10 to 60% of itself, and typically moves a centre by 0.1 eV, or by 0.3 for an early metal's d and 0.7 for a metal's p."}, "notes": ["Our DFT code projects the states on free atoms' orbitals, made orthogonal by Löwdin's method, and our own script averages over energy, so counts and shares are approximate.", "A shell's centre is the mean energy of the middle 80% of its filled states, over all its element's atoms, and its marks are the means around their 10% and 90% points. Its count includes its share of the bonds, so a formally empty shell has one too.", "In our tests against measurement (in arXiv:1505.05245 and arXiv:2007.11150), r²SCAN put the d states of Zn and Cd 1.6 to 3.2 eV too high.", "Energies are from the Fermi level, and states are counted down to −17 eV. A shell may have gaps between its marks, so its centre is a mean and needn't be a level. Weight in a distant band can pull a mark far out, and the centre too.", "Densities of states are of both spins, and are converged to about 5%, except beside narrow peaks and in dips. Those at the Fermi level are averaged over about 0.1 eV, so beside a steep edge they take in its tail.", "The rest of the states lies in shells that aren't named, such as most elements' outer s, or in no orbital, as between the atoms. Most metals' empty p shells aren't projected on, so their neighbours' counts and shares take in part of that weight.", "The empty d shell of Sr is projected on for the shares, and not for the counts.", "The d shell of Sr is wide enough to take in part of the neighbours' states, so its weight at the Fermi level can be too high."], "caution": "The crystal's structure or ground state is in some doubt; see the notes after the results.", "values": {"filled_shells": {"Zn 3d": {"electrons_per_atom": 10.0, "centre_eV": -7.95, "lower_mark_eV": -8.3, "upper_mark_eV": -7.7}, "As 4s": {"electrons_per_atom": 1.8, "centre_eV": -10.86, "lower_mark_eV": -12.5, "upper_mark_eV": -6.2}, "As 4p": {"electrons_per_atom": 4.3, "centre_eV": -2.86, "lower_mark_eV": -6.1, "upper_mark_eV": -1.0}}, "states_at_the_fermi_level_per_eV_per_atom": 0.059, "mean_states_per_eV_per_atom_in_ranges_from_the_fermi_level": {"−1.5 to 0 eV": 0.31, "−0.3 to 0 eV": 0.14, "0 to 0.3 eV": 0.024, "0 to 1.5 eV": 0.12}, "shares_at_the_fermi_level_percent": {"As 4p": 57, "Sr 4d": 37, "As 4s": 2, "the rest": 4}, "states_at_the_fermi_level_per_eV_per_atom_of_its_element": {"Sr 4d": 0.088, "Zn 3d": 0.001, "As 4s": 0.003, "As 4p": 0.067}}, "structure": {"cell": {"a": 22.167, "b": 4.033, "c": 4.14}, "sites": [["Sr", "4c", 0.111, 0.25, 0.2072], ["Zn", "4c", 0.25, 0.25, 0.7063], ["As", "4c", 0.0024, 0.25, 0.6928], ["As", "4c", 0.3197, 0.25, 0.2065]], "relaxed_in": "r²SCAN", "starting_structure": "a guess, made by putting other elements into another crystal's structure, and relaxing or resizing it with learned potentials"}, "ground_state": {"method": "r²SCAN", "program": "our DFT code", "energy_above_hull_meV_per_atom": 23, "magnetic_order": "none"}, "notes_on_the_results": {"notes": ["Within 1.5 eV of the Fermi level the density of states, per eV and atom and averaged over about 0.1 eV, is highest (0.57) at the lower end of that range. Within 1.5 eV of the Fermi level it is lowest (0.025) at +0.20 eV.", "The remaining notes are on the crystal's structure and ground state.", "The ground state's bands, in r²SCAN, touch or overlap only slightly, and that functional can close a real gap."]}, "run_times": {"this_property": ["Our DFT code, r²SCAN single point with density of states, 2 runs (16 atoms, 147 k-points, 768-point k-mesh for the density of states): 50 to 51 s each on 16 vCPUs (AMD EPYC).", "Of these, the runs added for the analysis of the shells (methods run: r²SCAN) used 13 vCPU-minutes.", "Of these, the runs added for the analysis of the Fermi level (methods run: r²SCAN) used 14 vCPU-minutes.", "A calculation may also rest on runs that weren't added for it."]}}